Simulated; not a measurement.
{"formula": "CsAgCdCl4", "space_group": "P2_1/m", "property": "band gap", "method": {"name": "HSE06, without phonons or spin–orbit coupling, but for the values that name the coupling", "program": "dft", "known_error": "In our tests on 80 compounds of Cu or Ag, HSE06 missed the measured gap by 0.35 eV on average, and was usually too narrow."}, "notes": ["Coordinates of k are in the reciprocal axes of the conventional cell."], "values": {"band_gap_eV": 3.84, "gap_type": "indirect, but nearly direct", "valence_top_at": "zone-boundary point k = (0, 0, 0.5)", "conduction_bottom_at": "Γ", "least_direct_gap_eV": 3.87, "least_direct_gap_at": "Γ", "band_gap_with_spin_orbit_eV": 3.82}, "structure": {"cell": {"a": 6.381, "b": 7.131, "c": 9.326, "beta": 106.02}, "sites": [["Cs", "2e", 0.2457, 0.25, 0.0583], ["Ag", "2e", 0.1447, 0.25, 0.5124], ["Cd", "2e", 0.7721, 0.25, 0.6649], ["Cl", "2e", 0.4952, 0.25, 0.4272], ["Cl", "2e", 0.6683, 0.25, 0.8993], ["Cl", "4f", 0.0619, -0.0025, 0.7079]], "relaxed_in": "r²SCAN+rVV10", "starting_structure": "a calculated one from the Alexandria database"}, "ground_state": {"method": "r²SCAN+rVV10", "program": "dft", "energy_above_hull_meV_per_atom": 82, "band_gap_eV": 2.84, "magnetic_order": "none"}, "notes_on_the_results": {"notes": ["The gap with spin–orbit coupling is HSE06's, less the 0.02 eV that the coupling takes from the gap in r²SCAN on this structure."]}, "run_times": {"this_property": ["HSE06 single point with band energies (14 atoms, 24 k-points, bands at 5 k-points): 36 s on 16 vCPUs (Intel Xeon).", "r²SCAN single point, 2 runs (14 atoms): 6 s (24 k-points) and 37 s (90 k-points) on 4 vCPUs.", "r²SCAN single point with band energies, 2 runs (14 atoms, 24 k-points): 8 s (bands at 35 k-points) and 14 s (bands at 85 k-points) on 16 vCPUs (Intel Xeon).", "r²SCAN+SOC single point with band energies (14 atoms, 24 k-points, with a search for the band edges over many further k-points): 24 s on 16 vCPUs (Intel Xeon).", "Together these used 25 vCPU-minutes.", "Of these, the runs added for a study of the band edges with spin–orbit coupling (methods run: r²SCAN, r²SCAN+SOC) used 15 vCPU-minutes.", "A calculation may also rest on runs that weren't added for it."]}}